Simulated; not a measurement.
{"formula": "LiI", "space_group": "Fm-3m", "property": "the elastic constants, and the bulk, shear and Young's moduli", "method": {"name": "small strains, starting from the crystal as relaxed in optB86b-vdW", "program": "VASP 6.6.1", "run_in": "optB86b-vdW", "as_run": ["VASP strained the relaxed crystal, in optB86b-vdW."], "in_general": "The cell is strained slightly along each independent direction, its atoms are relaxed, and the elastic constants are read from the stresses, in the ground state's own method and magnetic order. The moduli are Hill's means for a dense polycrystal at 0 K. They say how a perfect crystal gives at first, and nothing of when it yields or breaks. Our DFT code, VASP or ABINIT gives the forces and stresses, and our own scripts fit the constants to them. Outside our DFT code they also relax the atoms, and they correct VASP's stress for its cutoff."}, "notes": ["VASP strained the relaxed crystal, in optB86b-vdW."], "structure": {"cell": {"a": 5.957}, "sites": [["Li", "4a", 0, 0, 0], ["I", "4b", 0.5, 0.5, 0.5]], "relaxed_in": "optB86b-vdW", "starting_structure": "a measured one from the Crystallography Open Database"}, "values": {"bulk_modulus_in_GPa": 22, "shear_modulus_in_GPa": 15, "Young's_modulus_in_GPa": 36}, "notes_on_the_results": {"notes": ["Elastic constants in GPa (atoms relaxed under strains of about 1%): C₁₁ = 40.7, C₁₂ = 12.7, C₄₄ = 15.5.", "A polycrystal, by Hill's mean: bulk modulus 22.1 GPa, shear modulus 14.9 GPa, Young's modulus 36.5 GPa, Poisson's ratio 0.22."]}, "run_times": {"this_calculation": ["The learned potential PET-OMat, finite-difference Hessian to precondition DFT's relaxation, 2 runs (2 atoms): 1 s each on 4 vCPUs (AMD EPYC).", "VASP, optB86b-vdW relaxation in a fixed cell for the elastic constants, 2 runs (2 atoms, 7×7×7 k-mesh, 1 step): 13 to 15 s each on 16 vCPUs.", "Together these used 7.6 vCPU-minutes."]}}